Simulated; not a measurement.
{"formula": "TlTaS3", "space_group": "Pnma", "property": "the gap and the moments in HISS, a hybrid with two range separations", "method": {"name": "a middle-range hybrid, starting from the crystal as relaxed in r²SCAN", "program": "dft", "run_in": "HISS", "in_general": "HISS has exact exchange only at middle range (Lucero et al., 2012). Spin–orbit coupling and zero-point motion are left out. Allowing for those, in our tests it usually beat HSE06 in main-group semiconductors above 1.5 eV (tetrahedral ones mostly within 0.3), copper and silver halides, and wide-gap ionic crystals, though there it stays too narrow. Narrower gaps were too wide, and transition-metal oxides' by up to 3 eV. The DFT code gives the levels and the moments, and our own scripts find the band edges among them.", "caveats": ["Spin–orbit coupling, which is left out, may narrow this gap. In our tests on 202 insulators with thallium, pooled over methods from PBE and r²SCAN to hybrids and G₀W₀, it took 0.15 eV off the gap in the median, and up to 1.0.", "The authors of HISS fitted its three parameters partly to the band gaps of a small set of solids, and this crystal may have been among them."]}, "notes": ["The DFT code calculated the crystal as relaxed in r²SCAN, with no atom moved, in HISS, which has exact exchange only at middle range, on PBE: at most 36%, where two electrons are 0.8 Å apart, and none where they meet or are far apart."], "values": {"band_gap_by_HISS_in_eV": 1.32, "excess_of_the_least_direct_gap_over_the_band_gap_by_HISS_in_eV": 0.02}, "structure": {"cell": {"a": 9.34, "b": 3.519, "c": 14.456}, "sites": [["Tl", "4c", 0.0253, 0.25, 0.1726], ["Ta", "4c", 0.3389, 0.25, 0.9305], ["S", "4c", 0.2461, 0.25, 0.7875], ["S", "4c", 0.3082, 0.25, 0.5], ["S", "4c", 0.479, 0.25, 0.0982]], "relaxed_in": "r²SCAN", "starting_structure": "a measured one from the Crystallography Open Database"}, "notes_on_the_results": {"notes": ["Band gap (HISS): 1.32 eV, indirect, from a point near k = (0.08, 0, 0) to a point near k = (0.25, 0, 0). At their nearest, the two edges' k-points lie 0.11 Å⁻¹ apart. The least direct gap is 1.34 eV, at a point near k = (0.17, 0, 0). Spin–orbit coupling, which is left out, may narrow this gap. In our tests on 202 insulators with thallium, pooled over methods from PBE and r²SCAN to hybrids and G₀W₀, it took 0.15 eV off the gap in the median, and up to 1.0. r²SCAN's own gap is 0.72 eV, and its least direct gap is 0.74 eV. Here k is in the reciprocal axes of the conventional cell."]}, "run_times": {"this_calculation": ["HISS single point with band energies (20 atoms, 32 k-points, bands at 5 k-points): 1.8 min on 32 vCPUs (AMD EPYC)."]}}